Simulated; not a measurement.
{"formula": "LuAlO3", "space_group": "Imma", "property": "dielectric response", "method": {"name": "r²SCAN perturbation theory, at 0 K", "program": "dft", "known_error": "In our tests against measurements, in r²SCAN, electronic permittivities of main-group and closed-shell compounds were typically 4% too high (65 crystals), and static ones from 20 to 40 were 16% off (20, mostly measured at room temperature)."}, "notes": ["The indices and the reflectance, at normal incidence, hold well below the gap and above the vibrations, and the polarisability is by Clausius and Mossotti's relation. A single permittivity is a mean over directions, and the single index and the reflectance follow from the mean electronic permittivity. The principal indices are listed lowest first, and the birefringence is their spread.", "Tensors have x along a and y in the plane of a and b, and a Born tensor is that of the atom at its site's listed position, with a row for each direction of the field. An element's sites are numbered in the structure's order.", "The listed frequencies are harmonic, at Γ and transverse, with each degenerate set given once. Stability away from Γ wasn't calculated.", "The remaining notes are on the crystal's structure and ground state.", "The gap in r²SCAN is typically 20 to 30% too narrow, by our tests."], "caution": "The crystal's structure or ground state is in some doubt; see the notes after the results.", "structure": {"cell": {"a": 5.167, "b": 7.413, "c": 5.179}, "sites": [["Lu", "4e", 0, 0.25, 0.48], ["Al", "4a", 0, 0, 0], ["O", "4e", 0, 0.25, 0.8997], ["O", "8g", 0.25, 0.0557, 0.25]], "relaxed_in": "r²SCAN", "starting_structure": "a guess, made by putting other elements into another crystal's structure, and relaxing or resizing it with learned potentials"}, "values": {"static_permittivity": 29.1, "electronic_permittivity": 3.9, "ionic_permittivity": 25.2, "refractive_index": 1.97, "principal_refractive_indices": [1.938, 1.988, 1.998], "birefringence": 0.06, "reflectance_below_the_gap": 0.107, "electronic_polarisability_Å3_per_formula_unit": 5.82, "static_permittivity_tensor": [[59.0, 0, 0], [0, 15.3, 0], [0, 0, 13.1]], "electronic_permittivity_tensor": [[3.95, 0, 0], [0, 3.75, 0], [0, 0, 3.99]], "born_charges_e": [{"site": "Lu", "mean": 3.84, "tensor": [[3.96, 0, 0], [0, 3.45, 0], [0, 0, 4.09]]}, {"site": "Al", "mean": 2.96, "tensor": [[2.83, 0, 0], [0, 3.08, 0.26], [0, -0.03, 2.96]]}, {"site": "O1", "mean": -2.27, "tensor": [[-2.07, 0, 0], [0, -2.28, 0], [0, 0, -2.45]]}, {"site": "O2", "mean": -2.26, "tensor": [[-2.36, 0, 0.02], [0, -2.12, 0], [0.02, 0, -2.3]]}], "infrared_active_frequencies_cm-1": [85, 220, 250, 305, 402, 445, 454, 473, 515, 530, 621, 673, 741], "permittivity_that_each_adds": [16.9, 1.92, 1.44, 0.13, 1.71, 1.16, 0.02, 1.13, 0.38, 0.16, 0.05, 0.19, 0.06], "other_optical_frequencies_cm-1": [93, 139, 152, 161, 251, 384, 406, 469, 499, 525, 526, 544, 575, 776], "highest_polar_longitudinal_frequency_cm-1": 810}, "measured": ["Measured on LuAlO3 (Pnma): refractive index 1.94 (single crystal, at 365 nm, Ce-activated).", "Measured on LuAlO3 (hexagonal): static permittivity 10 (film, accumulation capacitance).", "Measured on LuAlO3 (orthorhombic, Pnma): static permittivity 12 (film, accumulation capacitance)."], "ground_state": {"method": "r²SCAN", "program": "dft", "energy_above_hull_meV_per_atom": 57, "magnetic_order": "none"}, "notes_on_the_results": {"notes": ["Of the 25.2 that the ions add to the mean permittivity, 16.9 comes from the vibration at 85 cm⁻¹ (kinetic energy 66% O, 23% Lu and 11% Al). The polar vibrations' mean frequency, weighted by what each adds and taken over inverse squares, is 102 cm⁻¹.", "The lowest optical vibration's kinetic energy is 66% O, 23% Lu and 11% Al, and the highest one's 100% O.", "The structure's symmetry forbids piezoelectricity.", "The remaining notes are on the crystal's structure and ground state.", "Another structure of this formula, one from the Materials Project in space group Pnma, lies 50 meV per atom below the crystal."]}, "run_times": {"this_property": ["r²SCAN DFPT Γ-point phonons, permittivity and Born charges with their ground state (10 atoms, 5×5×5 k-mesh, further k-points of its own for the field's response): 20 s on 16 vCPUs (Intel Xeon)."]}}